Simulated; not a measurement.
{"formula": "Tl2AuAsSe4", "space_group": "C2", "property": "electric field gradients and quadrupole couplings", "method": {"name": "r²SCAN+rVV10", "program": "dft", "known_error": "These runs use's own PAW data, which differ from the ground state's."}, "notes": ["The gradients are for atoms at rest. Vzz is the tensor's principal value of largest size. A coupling is the size of eQVzz/h, for the isotope's tabulated quadrupole moment Q (Stone, IAEA, INDC(NDS)-0833, 2021). A site's number counts its element's sites in the structure's order.", "Spin–orbit coupling is left out, which can move the gradients at and beside Tl and Au. In our tests it moved some heavy elements' by next to nothing, and Bi's in Bi₂Se₃ by over half.", "We haven't compared a gradient at Tl1 and Tl2 with measurement, so the known error doesn't cover it.", "The remaining notes are on the crystal's structure and ground state.", "Without spin–orbit coupling, a narrow gap in r²SCAN+rVV10 of a compound of Sb, Te, Hg or Tl can be too wide as well as too narrow."], "values": {"sites": {"Tl1": {"Vzz_1e21_V_per_m2": -7.48, "asymmetry": 0.67}, "Tl2": {"Vzz_1e21_V_per_m2": -9.61, "asymmetry": 0.17}, "Au": {"Vzz_1e21_V_per_m2": -34.5, "asymmetry": 0.12, "Vzz_axis": "towards a neighbouring Se", "isotope": "197Au", "quadrupole_coupling_size_MHz": 456, "highest_NQR_line_MHz": 229}, "As": {"Vzz_1e21_V_per_m2": -4.27, "asymmetry": 0.37, "isotope": "75As", "quadrupole_coupling_size_MHz": 32.1, "highest_NQR_line_MHz": 16.4}, "Se1": {"Vzz_1e21_V_per_m2": 38.8, "asymmetry": 0.79}, "Se2": {"Vzz_1e21_V_per_m2": 49.4, "asymmetry": 0.09}}}, "structure": {"cell": {"a": 10.55, "b": 7.972, "c": 7.504, "beta": 133.73}, "sites": [["Tl", "2a", 0, 0, 0], ["Tl", "2b", 0, 0.2187, 0.5], ["Au", "2a", 0, 0.6061, 0], ["As", "2b", 0, 0.7385, 0.5], ["Se", "4c", 0.1494, 0.5701, 0.4285], ["Se", "4c", 0.2188, 0.8867, 0.8584]], "relaxed_in": "r²SCAN+rVV10", "starting_structure": "a calculated one from the Alexandria database"}, "ground_state": {"method": "r²SCAN+rVV10", "program": "dft", "energy_above_hull_meV_per_atom": 67, "magnetic_order": "none"}, "notes_on_the_results": {"notes": ["By Löwdin's projections in the DFT code, Au's d orbitals hold 9.65 electrons, and dxy + dx²−y² − (dxz + dyz)/2 − dz² is +0.19, with z along the axis of Vzz. These counts move charge from anions to cations, so they compare only between sites with like neighbours, and to about 0.03 electron. A positive imbalance makes Vzz more positive, but uneven p orbitals, which aren't counted, often outweigh it.", "The gradient at Au is less sure than the known error says. Those of linear gold(I) were 11 to 38% too small, and those of square-planar gold(III) up to 1.9 mm/s off, most of all where the measured one is near zero."]}, "run_times": {"this_property": ["r²SCAN+rVV10 single point with electric field gradients (8 atoms, 180 k-points): 70 s on 4 vCPUs (Intel Xeon).", "r²SCAN+rVV10 single point (8 atoms, 180 k-points): 62 s on 4 vCPUs (Intel Xeon).", "Together these used 8.8 vCPU-minutes."]}}